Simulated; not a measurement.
{"formula": "La2Np2O9", "space_group": "P-1", "property": "relaxed structure and formation energy", "method": {"name": "r²SCAN+U (U = 1 eV on Np)", "program": "dft", "known_error": "On 18 oxides and halides of Np and Pu in our tests, each left out of the fit of its elements' energies, it missed measured formation enthalpies by 0.04 eV per atom on average, but, partly against estimated enthalpies, it put some halides 0.05 to 0.27 too low."}, "notes": ["A learned potential took the relaxation's first steps, and DFT finished it. No distortion of lower symmetry was looked for, except any that an order of spins or orbitals brings, so the crystal may be unstable against one.", "The values with spin–orbit coupling rest on a further run, with no atom moved and the spins started along c. All the others leave it out.", "The hull is built from a list of measured and predicted phases of these elements, in the same method. Most of those were relaxed by a learned potential and then loosely by DFT, which in a few left the potential's cell as it was.", "The energies of the metals with a U, and of O₂, F₂ and Cl₂, each have a shift that is fitted to measured formation enthalpies.", "A label such as La1 counts that element's sites, in the structure's order.", "The formation energy is relative to double hcp La, Np's fitted energy and O₂'s fitted energy.", "Our list of phases has no other structure of this formula, so none was compared.", "The moments on neptunium are the spins alone, without the orbital moment, which opposes the spin and is usually as large or larger. The real moments on neptunium, and their order, may be quite different, or they may vanish.", "Neptunium has no stable isotope, so this crystal is radioactive.", "The formation energy isn't corrected for spin–orbit coupling.", "In our tests on NpO₂ and PuO₂, the gap in r²SCAN+U was 0.9 to 1.4 eV too narrow (against the measured gaps in McCleskey et al., J. Appl. Phys. 113, 013515, 2013).", "With spin–orbit coupling a gap in r²SCAN+U is usually too narrow, so it needn't be nearer the real one than the gap without.", "r²SCAN+U can choose the wrong magnetic order, or give one to a crystal that really has none."], "caution": "Some of these results are doubtful; see the notes after them.", "values": {"formation_energy_eV_per_atom": -3.322, "energy_above_hull_meV_per_atom": 0, "band_gap_eV": 2.38, "gap_is_direct": false, "least_direct_gap_eV": 2.43, "density_g_per_cm3": 7.77, "volume_Å3_per_atom": 14.72, "magnetic_order": "ferrimagnetic", "kind_of_order_is_decided_in_this_method": true, "net_moment_μB_per_formula_unit": 0.0, "band_gap_with_spin_orbit_eV": 2.02, "dimensions_of_bonding": 3, "is_polar": false, "nearest_neighbours_Å": {"Np–O": 1.84, "La–O": 2.4}, "neighbours": {"La1": "7 O at 2.40 to 2.79 Å [2 more O at 3.24 to 3.26 Å]", "La2": "8 O at 2.46 to 2.69 Å [1 more O at 3.45 Å]", "Np1": "6 O at 1.99 to 2.18 Å [NpO₆ octahedron, angles 81 to 101°]", "Np2": "6 O (2 at 1.84 to 1.87 and 4 at 2.11 to 2.33 Å, the nearest two 178° apart) [NpO₆ octahedron, uneven bonds, angles 76 to 104°]", "O1, O3, O4 and O8": "1 Np at 1.87 to 2.01 Å and 2 La at 2.46 to 2.79 Å", "O2": "1 Np at 2.11 Å and 3 La (1 at 2.40, 1 at 2.51 and 1 at 2.57 Å)", "O5, O6 and O7": "2 Np at 2.08 to 2.33 Å and 1 La at 2.48 to 2.67 Å", "O9": "1 Np at 1.84 Å and 1 La at 2.58 Å"}, "shortest_distances_of_other_pairs_Å": {"La–Np": 3.51, "Np–Np": 3.84, "La–La": 3.96}, "lowest_mixture_of_other_formulas": [{"formula": "La2NpO6", "space_group": "Cc", "share_of_atoms": 0.692, "formation_energy_eV_per_atom": -3.526, "structure_is_by_analogy": true}, {"formula": "NpO3", "space_group": "I4/mcm", "share_of_atoms": 0.308, "formation_energy_eV_per_atom": -2.846, "structure_is_by_analogy": true}], "energy_above_that_mixture_meV_per_atom": -5}, "structure": {"cell": {"a": 7.287, "b": 7.478, "c": 7.876, "alpha": 90.32, "beta": 116.38, "gamma": 94.6}, "sites": [["La", "2i", 0.1525, 0.3754, 0.2548], ["La", "2i", 0.1844, 0.1978, 0.7945], ["Np", "2i", 0.302, 0.7498, 0.7062], ["Np", "2i", 0.3197, 0.8343, 0.2184], ["O", "2i", 0.0029, 0.7867, 0.5521], ["O", "2i", 0.042, 0.6681, 0.0832], ["O", "2i", 0.1541, 0.003, 0.2385], ["O", "2i", 0.1801, 0.5244, 0.7646], ["O", "2i", 0.2666, 0.8973, 0.9285], ["O", "2i", 0.3205, 0.6524, 0.458], ["O", "2i", 0.3816, 0.0087, 0.6502], ["O", "2i", 0.3966, 0.2738, 0.1365], ["O", "2i", 0.4773, 0.6613, 0.1999]], "relaxed_in": "r²SCAN+U (U = 1 eV on Np)", "before_relaxation": {"source": "a guess, made by putting other elements into another crystal's structure, and relaxing or resizing it with learned potentials", "space_group": "P-1", "cell": {"a": 7.27, "b": 7.489, "c": 7.859, "alpha": 90.13, "beta": 116.06, "gamma": 95.01}, "sites": [["La", "2i", 0.1527, 0.3735, 0.2537], ["La", "2i", 0.1835, 0.197, 0.7917], ["Np", "2i", 0.3026, 0.7497, 0.707], ["Np", "2i", 0.3177, 0.8321, 0.2162], ["O", "2i", 0.0049, 0.7894, 0.5549], ["O", "2i", 0.0407, 0.6675, 0.0831], ["O", "2i", 0.1521, 0.001, 0.2403], ["O", "2i", 0.1773, 0.5239, 0.7599], ["O", "2i", 0.2648, 0.8957, 0.9299], ["O", "2i", 0.3194, 0.6558, 0.4564], ["O", "2i", 0.3842, 0.01, 0.656], ["O", "2i", 0.3967, 0.2719, 0.1367], ["O", "2i", 0.4751, 0.6577, 0.1955]]}}, "notes_on_the_results": {"notes": ["Through its 7 O, La1 shares edges with 3 La and 2 Np, and corners with 2 La and 4 Np. Through its 8 O, La2 shares edges with 2 La and 3 Np, and corners with 2 La and 4 Np. Through its 6 O, Np1 shares edges with 2 La, and corners with 5 La and 3 Np (Np–O–Np 124 to 133°). Through its 6 O, Np2 shares edges with 3 La, and corners with 3 La and 3 Np (Np–O–Np 124 to 133°).", "The relaxed crystal is itself among the listed phases, one built by analogy with a form of La₂W₂O₉.", "Occupations of the f shells' natural orbitals, out of 1 for each spin, with U = 1 eV on Np: Np1, majority 0.99, 0.42, 0.39, 0.28, 0.14 × 2, 0.11 and minority 0.31, 0.27, 0.20, 0.14, 0.13, 0.10, 0.01; Np2, majority 0.99, 0.56, 0.30, 0.25, 0.16, 0.14, 0.07 and minority 0.49, 0.23, 0.20, 0.14, 0.11, 0.07, 0.01. These 5f orbitals are found without spin–orbit coupling, which would mix them, so the real states are combinations of them.", "The electrons with a U may settle in several states, and this is the lowest that a search found in this cell.", "The band gap is indirect, from the zone-boundary point k = (0, 0.5, −0.5) to the zone-boundary point k = (0.5, −0.5, 0). Both edges of the gap belong to the spin of the negative moments. The least direct gap within one spin lies at a point near k = (−0.37, 0.28, 0.23). Here k is in the reciprocal axes of the conventional cell."]}, "run_times": {"relaxation_and_ground_state": ["The learned potential PET-OMat, first guess at the structure, which DFT may not use (26 atoms): 8 s on 4 vCPUs (AMD EPYC).", "r²SCAN+U single point, 50 runs (spin-polarised): from 27 s (52 atoms, 12 k-points, light settings) to 13 min (52 atoms, 60 k-points) on 16 vCPUs, summing to 74 min.", "r²SCAN+U single point (26 atoms, 3×3×3 k-mesh, light settings): 57 s on 4 vCPUs (Intel Xeon).", "r²SCAN+U search for the lowest filling of the orbitals, 2 runs (26 atoms, 8 k-points, spin-polarised, light settings): 72 to 92 s each on 4 vCPUs (Intel Xeon).", "r²SCAN+U relaxation (26 atoms, 36 k-points, spin-polarised, 8 steps): 6.5 min on 16 vCPUs (Intel Xeon).", "r²SCAN+U single point with band energies, 3 runs (26 atoms, spin-polarised): from 57 s (3×3×3 k-mesh, bands at 19 k-points) to 6.8 min (120 k-points, bands at 126 k-points) on 16 vCPUs (Intel Xeon), summing to 11 min.", "r²SCAN+U+SOC single point with band energies (26 atoms, 3×3×3 k-mesh, bands at 19 k-points): 6.8 min on 16 vCPUs (Intel Xeon).", "r²SCAN+U+SOC single point with band energies (26 atoms, 3×3×3 k-mesh, with a search for the band edges over many further k-points): 42 min on 32 vCPUs (Intel Xeon).", "Together these used 49 vCPU-hours."]}}